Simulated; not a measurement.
{"formula": "Sc3NiAg", "space_group": "Fmmm", "property": "relaxed structure and formation energy", "method": {"name": "r²SCAN", "program": "dft", "known_error": "On alloys and other crystals with few anions or none in our tests, it missed measured formation enthalpies by 0.05 eV per atom and volumes by 1.5% on average. Its competing phases and elements may have used any of our builds. Put on one zero, their energies agreed within 0.13 meV per atom in nine of ten, but about one magnetic run in fifty ended in another state."}, "notes": ["A learned potential took the relaxation's first steps, and DFT finished it. No distortion of lower symmetry was looked for, except any that an order of spins or orbitals brings, so the crystal may be unstable against one.", "The hull is built from a list of measured and predicted phases of these elements, in the same method. Most of those were relaxed by a learned potential and then loosely by DFT, which in a few left the potential's cell as it was.", "In our tests the cohesive energies of 22 transition metals missed by 0.4 eV per atom on average, and a compound carries its elements' errors in proportion.", "The states at the Fermi level are averaged over about 0.1 eV.", "A label such as Sc1 counts that element's sites, in the structure's order.", "The formation energy is relative to hcp Sc (ferromagnetic in r²SCAN, unlike the real metal; the moments lower that metal by about 40 meV per Sc atom), ferromagnetic fcc Ni and fcc Ag.", "Our list of phases has no other structure of this formula, so none was compared."], "structure": {"cell": {"a": 5.928, "b": 8.872, "c": 14.917}, "sites": [["Sc", "8i", 0, 0, 0.1994], ["Sc", "16m", 0, 0.1902, 0.392], ["Ni", "8f", 0.25, 0.25, 0.25], ["Ag", "8g", 0.219, 0, 0]], "relaxed_in": "r²SCAN", "before_relaxation": {"source": "a calculated one from the Alexandria database", "space_group": "Fmmm", "cell": {"a": 5.94, "b": 8.931, "c": 15.09}, "sites": [["Sc", "8i", 0, 0, 0.1994], ["Sc", "16m", 0, 0.1888, 0.3912], ["Ni", "8f", 0.25, 0.25, 0.25], ["Ag", "8g", 0.2209, 0, 0]]}}, "values": {"formation_energy_eV_per_atom": -0.238, "energy_above_hull_meV_per_atom": 87, "cohesive_energy_eV_per_atom": 4.16, "band_gap_eV": 0.0, "states_at_fermi_level_per_eV_per_atom": 0.82, "unenhanced_sommerfeld_coefficient_mJ_per_K2_per_mol_of_atoms": 1.94, "density_g_per_cm3": 5.1, "volume_Å3_per_atom": 19.61, "magnetic_order": "none", "dimensions_of_bonding": 3, "is_polar": false, "nearest_neighbours_Å": {"Ag–Ag": 2.6, "Sc–Ni": 2.64}, "neighbours": {"Sc1": "4 Ni at 2.77 Å, 10 Sc (2 at 3.07, 4 at 3.33 and 4 at 3.67 Å) and 2 Ag at 3.25 Å", "Sc2": "2 Ni at 2.64 Å, 4 Ag (2 at 2.87 and 2 at 3.44 Å) and 8 Sc at 3.07 to 3.67 Å", "Ni": "8 Sc (4 at 2.64 and 4 at 2.77 Å) and 2 Ni at 2.96 Å", "Ag": "1 Ag at 2.60 Å and 10 Sc (4 at 2.87, 2 at 3.25 and 4 at 3.44 Å) [1 more Ag at 3.33 Å]"}, "lowest_mixture_of_other_formulas": [{"formula": "Sc4NiAg", "space_group": "F-43m", "share_of_atoms": 0.6, "formation_energy_eV_per_atom": -0.297, "structure_is_from": "Alexandria"}, {"formula": "Sc3Ni2Ag", "space_group": "P4/mmm", "share_of_atoms": 0.3, "formation_energy_eV_per_atom": -0.401, "structure_is_by_analogy": true}, {"formula": "ScAg", "space_group": "Pm-3m", "share_of_atoms": 0.1, "formation_energy_eV_per_atom": -0.266, "structure_is_from": "the Materials Project"}], "energy_above_that_mixture_meV_per_atom": 87}, "notes_on_the_results": {"notes": ["No lower state came from starting with parallel spins."]}, "run_times": {"relaxation_and_ground_state": ["The learned potential PET-OMat, first guess at the structure, which DFT may not use (10 atoms): 8 s on 4 vCPUs (Intel Xeon).", "r²SCAN single point, 5 runs (10 atoms): from 19 s (189 k-points, light settings) to 95 s (189 k-points, spin-polarised, light settings) on 4 vCPUs (Intel Xeon), summing to 4.3 min.", "r²SCAN relaxation, 2 runs (10 atoms): 12 s (245 k-points, 6 steps) and 23 s (504 k-points, 4 steps) on 16 vCPUs.", "r²SCAN single point with band energies (10 atoms, 240 k-points, bands at 195 k-points): 32 s on 16 vCPUs (Intel Xeon).", "Together these used 36 vCPU-minutes."]}}